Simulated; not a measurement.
{"formula": "KEuO2", "space_group": "P6_3/mmc", "property": "Bader charges", "method": {"name": "r²SCAN, with Bader's analysis of the density", "program": "our DFT code", "known_error": "In our tests on over 100 crystals, our DFT code's and VASP's mean charges of an element differed by 0.01 e in the median, and by about 0.3 e at most, in perchlorates, where our DFT code's match a calculation with all the electrons."}, "notes": ["A Bader charge is not an oxidation state: in a salt it's usually smaller, and in an alloy it also counts how the atoms share the space.", "Our own script averages the atoms' charges, and gives any maximum of the density on a bond between two like atoms of a non-metal or metalloid to those atoms.", "The remaining notes are on the crystal's structure and ground state.", "r²SCAN puts Eu's filled 4f levels too high, which narrows the gap of a compound of divalent Eu or closes it, and its volume can be 5% too small. It also binds trivalent Eu too weakly, by about 0.6 eV for each Eu atom beyond its usual error, in our test against measurement.", "Beside the open 4f shell of trivalent Ce, Eu or Yb, the gap in r²SCAN usually opens at the 4f levels, and was 4 to 8 times too narrow in our tests on five oxides.", "r²SCAN can choose the wrong magnetic order, or give one to a crystal that really has none."], "caution": "The crystal's structure or ground state is in some doubt; see the notes after the results.", "structure": {"cell": {"a": 3.549, "c": 12.37}, "sites": [["K", "2c", "1/3", "2/3", 0.25], ["Eu", "2a", 0, 0, 0], ["O", "4f", "1/3", "2/3", 0.5939]], "relaxed_in": "r²SCAN", "starting_structure": "a guess, made by putting other elements into another crystal's structure, and relaxing or resizing it with learned potentials"}, "values": {"mean_charges_e": {"K": 0.81, "Eu": 1.97, "O": -1.39}, "mean_basin_volumes_Å3": {"K": 19.3, "Eu": 15.7, "O": 16.2}}, "ground_state": {"method": "r²SCAN", "program": "our DFT code", "energy_above_hull_meV_per_atom": 5, "magnetic_order": "ferromagnetic", "kind_of_order_is_decided_in_this_method": false}, "notes_on_the_results": {"notes": ["The remaining notes are on the crystal's structure and ground state.", "The crystal lies 5 meV per atom above another structure of this formula, one from the Materials Project in space group R-3m.", "Its Eu has a moment of about 6 μB, which marks it as trivalent, or nearly so. The real trivalent ion has no moment in its ground state, since its orbital moment, which is left out here, cancels its spin. r²SCAN also puts its one empty majority-spin 4f level at or just above the Fermi level, which closes any real gap or makes it far too narrow.", "The magnetic order is undecided, since the lowest states are too close to rank with confidence."]}, "run_times": {"this_property": ["Our DFT code, r²SCAN single point with Bader charges (8 atoms, 484 k-points, spin-polarised): 65 s on 4 vCPUs (Intel Xeon)."]}}